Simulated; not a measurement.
{"formula": "Pb2MnCl6", "space_group": "P4_2/mnm", "property": "refractive index and optical absorption", "method": {"name": "r²SCAN+U+rVV10 by independent particles, moved to HSE06's gap, without excitons, local fields, phonons or spin–orbit coupling", "program": "dft", "known_error": "We have no test on magnets, and in our tests on 54 other crystals with direct gaps over 1.2 eV, it missed the refractive index measured below the gap by 3% on average."}, "notes": ["In a magnet one shift for all transitions is crude, and those within an ion's own shell, which colour many such crystals, are missing. If p, d or f levels of Pb form a band edge, spin–orbit coupling mixes them, which can brighten a weak or forbidden transition, though not one that parity forbids.", "Spin–orbit coupling, which is left out, narrows the band gap by an estimated 0.64 eV, and may move the onsets by as much.", "The onsets share the error of HSE06's gap. In our tests on 44 magnetic insulators of 3d metals, HSE06 missed the measured gap, mostly an edge of absorption, by 0.7 eV on average, and was usually too wide.", "The remaining notes are on the crystal's structure and ground state.", "In our tests on five chlorides and bromides, the gap in r²SCAN with a U was up to 1.5 eV too narrow.", "With spin–orbit coupling a gap in r²SCAN+U+rVV10 is usually too narrow, so it needn't be nearer the real one than the gap without.", "r²SCAN+U+rVV10 can choose the wrong magnetic order, or give one to a crystal that really has none."], "caution": "Some of these results are doubtful; see the notes after them.", "values": {"refractive_index_at_long_wavelengths": 1.97, "electronic_permittivity": 3.87, "refractive_index_at_589_nm": 2.03, "refractive_index_at_589_nm_by_polarisation": {"across c": 2.02, "along c": 2.06}, "birefringence_at_long_wavelengths": 0.044, "birefringence_at_589_nm": 0.046, "abbe_number": 21, "onset_of_direct_absorption_at_1_per_μm_eV": 4.53, "onset_above_band_gap_eV": 0.18, "onset_of_direct_absorption_at_10_per_μm_eV": 4.81, "direct_absorption_at_589_nm_per_μm": 0, "efficiency_of_an_ideal_solar_cell_0.5_μm_thick_by_direct_absorption_percent": 0.0}, "structure": {"cell": {"a": 6.467, "c": 12.533}, "sites": [["Pb", "4e", 0, 0, 0.3342], ["Mn", "2a", 0, 0, 0], ["Cl", "4f", 0.2799, 0.2799, 0], ["Cl", "8j", 0.3125, 0.3125, 0.3506]], "relaxed_in": "r²SCAN+U+rVV10 (U = 1.7 eV on Mn)", "starting_structure": "a calculated one from the Alexandria database"}, "ground_state": {"method": "r²SCAN+U+rVV10", "program": "dft", "energy_above_hull_meV_per_atom": 70, "magnetic_order": "antiferromagnetic"}, "notes_on_the_results": {"notes": ["Every transition is moved up by 0.56 eV, which makes the least direct gap 4.38 eV, as in HSE06. The band gap in HSE06 is 4.34 eV, and without phonons nothing is absorbed between the two.", "The transition across r²SCAN+U+rVV10's least direct gap is forbidden or nearly so: its Kane energy 2|p|²/m is under 0.01 eV. The first transition at that point whose mean Kane energy is 1 eV or more lies 0.59 eV higher.", "The polarisations' onsets lie close together: their spread, from where one reaches 1 per μm to where all do, is 0.05 eV.", "Up to 11 eV, the mean ε₂, smoothed by 0.1 eV, has a peak of 6.9 at 6.5 eV.", "The order of its spins splits polarisations that the given structure makes alike, so the spread of the onsets is unsure, and the birefringence may owe something to that order.", "The remaining notes are on the crystal's structure and ground state.", "The ground state's band edges weren't searched for again with spin–orbit coupling, so its gap with that may be too wide."]}, "run_times": {"this_property": ["HSE06 single point with band energies (36 atoms, 4 k-points, bands at 11 k-points, spin-polarised): 3.2 min on 32 vCPUs (Intel Xeon).", "r²SCAN+U+rVV10 single point with independent-particle optics (36 atoms, 32 k-points, 374 bands, k·p interpolation between the k-points, spin-polarised): 4.7 min on 16 vCPUs (Intel Xeon).", "r²SCAN+U+rVV10 single point with independent-particle optics (36 atoms, 32 k-points, 1 k-point for the optics, 109 empty bands, spin-polarised): 3.2 min on 16 vCPUs (Intel Xeon).", "Together these used 3.8 vCPU-hours."]}}